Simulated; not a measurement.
{"formula": "Ca2Ga1.286Al0.714O5", "space_group": "Ima2", "property": "random alloy", "of": {"alloy": "Ca2(Ga1-xAlx)2O5", "x": 0.357}, "method": {"name": "r²SCAN on a special quasirandom cell of 126 atoms, at 0 K and without the entropy of mixing; the gap is HSE06's without spin–orbit coupling, self-consistent on one k-point, plus what a dense mesh adds in the end members, and with degenerate band edges averaged", "program": "The DFT code, and icet 4.0 for the arrangement", "known_error": "In our tests on crystals other than halides to which it gave 4 to 6 eV, HSE06 missed 14 measured band gaps by 0.4 eV on average, nearly always too narrow, and 28 edges of absorption by as much, either way; in 15 alloys, mostly of tetrahedral semiconductors, its bowing was 0.2 eV off on average."}, "notes": ["The distances are means over each shared site's 4 or 6 nearest atoms.", "Al is spread evenly over 2 kinds of site, though real atoms may prefer one.", "The formation energy is relative to fcc Ca, α-Ga, fcc Al and O₂ molecules."], "caution": "Some of these results are doubtful; see the notes after them.", "values": {"band_gap_eV": 4.51, "band_gap_with_spin_orbit_eV": 4.51, "gap_type": null, "valence_top_at": "Γ", "conduction_bottom_at": "Γ", "bowing_at_this_x_eV": -0.14, "end_members_gaps_in_this_structure_eV": {"Ca2Ga2O5": 4.02, "Ca2Al2O5": 5.3}, "mixing_energy_meV_per_atom": 1.9, "interaction_parameter_eV_per_shared_site": 0.037, "formation_energy_eV_per_atom": -2.872, "density_g_per_cm3": 4.21, "volume_Å3_per_atom": 11.79, "volume_above_vegards_law_percent": 0.0, "mean_nearest_neighbour_distances_Å": {"Ga–O": 1.94, "Al–O": 1.87}}, "structure": {"cell": {"a": 14.517, "b": 5.51, "c": 5.305}, "sites": [["Ca", "8c", 0.1072, 0.0267, 0], [{"Ga": 0.643, "Al": 0.357}, "4a", 0, 0, 0.4906], [{"Ga": 0.643, "Al": 0.357}, "4b", 0.25, 0.572, 0.0388], ["O", "4b", 0.25, 0.628, 0.3842], ["O", "8c", 0.0127, 0.7466, 0.2421], ["O", "8c", 0.1411, 0.0648, 0.4667]], "relaxed_in": "r²SCAN", "starting_structure": "one between the relaxed Ca2Ga2O5 and Ca2Al2O5, both begun in the structure of Ca2Ga2O5, which is a calculated one from the Materials Project"}, "ground_state": {"method": "r²SCAN", "program": "dft", "energy_above_hull_meV_per_atom": 9}, "notes_on_the_results": {"notes": ["The direct and indirect gaps are too close to tell which is the smaller.", "Among measured and predicted phases the hull is of Ca2GaAlO5 (Ima2), Ca3Ga4O9 (Cmm2) and CaO (Fm-3m), and lies 7 meV per atom below the end members in this structure, from which the mixing energy is taken.", "The structure is the supercell's average, in Ca2Ga2O5's symmetry, and the atoms lie up to 0.10 Å from its sites. A learned potential took the relaxation's first steps, and DFT finished it."]}, "run_times": {"this_property": ["r²SCAN single point, 2 runs (18 atoms): 25 s (48 k-points, spin-polarised) and 25 s (200 k-points) on 4 vCPUs (AMD EPYC).", "r²SCAN relaxation (18 atoms, 48 k-points, 5 steps): 21 s on 4 vCPUs (AMD EPYC).", "r²SCAN single point with band energies (18 atoms, 48 k-points, bands at 62 k-points): 15 s on 16 vCPUs (AMD EPYC).", "r²SCAN single point with band energies (18 atoms, 48 k-points, bands at 4 k-points): 12 s on 4 vCPUs (AMD EPYC).", "The learned potential PET-MAD, first guess at the structure, which DFT may not use (18 atoms): 16 s on 4 vCPUs (Intel Xeon).", "r²SCAN single point, 4 runs (18 atoms): from 23 s (56 k-points) to 28 s (72 k-points, spin-polarised) on 4 vCPUs (Intel Xeon), summing to 1.8 min.", "r²SCAN relaxation, 2 runs (4 steps): 10 s (18 atoms, 72 k-points) and 1.7 min (126 atoms, 2×2×2 k-mesh) on 16 vCPUs (Intel Xeon).", "r²SCAN single point with band energies, 2 runs: 16 s (18 atoms, 72 k-points, bands at 78 k-points) and 28 s (126 atoms, 1 k-point, bands at 2 k-points) on 16 vCPUs (Intel Xeon).", "r²SCAN single point with band energies, 3 runs (18 atoms): from 10 s (7 k-points, bands at 2 k-points) to 21 s (72 k-points, bands at 15 k-points) on 4 vCPUs (Intel Xeon), summing to 41 s.", "The learned potential PET-MAD, relaxations of the shaken end members, with the choice of their supercell (126 atoms): 68 s on 4 vCPUs (AMD EPYC).", "HSE06 single point with band energies, 4 runs (18 atoms, bands at 2 k-points): from 17 s (32 k-points) to 32 s (7 k-points) on 16 vCPUs (Intel Xeon), summing to 1.8 min.", "icet and the learned potential PET-MAD, search for a special quasirandom structure, and its relaxation to start DFT from (126 atoms): 47 s on 4 vCPUs (AMD EPYC).", "r²SCAN+SOC single point with band energies, 2 runs (18 atoms, 7 k-points, bands at 2 k-points): 25 to 30 s each on 4 vCPUs (Intel Xeon).", "HSE06 single point with unfolded bands (126 atoms, 1 k-point, bands at 2 k-points): 27 min on 16 vCPUs (Intel Xeon).", "Together these used 8.9 vCPU-hours.", "Its runs, timed or not, include those on its pure end members."]}}